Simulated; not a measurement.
{"formula": "TaVO5", "space_group": "P4/n", "property": "dielectric response", "method": {"name": "r²SCAN perturbation theory, at 0 K", "program": "dft", "known_error": "In our tests against measurements, in r²SCAN, electronic permittivities under 5, in transition metals' compounds, were typically 10% off (4 crystals), and static ones from 20 to 40 were 16% off (20, mostly measured at room temperature)."}, "notes": ["The indices and the reflectance, at normal incidence, hold well below the gap and above the vibrations, and the polarisability is by Clausius and Mossotti's relation. A single permittivity is a mean over directions, and the single index and the reflectance follow from the mean electronic permittivity. The principal indices are listed lowest first, and the birefringence is their spread.", "Tensors have x along a and y in the plane of a and b, and a Born tensor is that of the atom at its site's listed position, with a row for each direction of the field. An element's sites are numbered in the structure's order.", "The listed frequencies are harmonic, at Γ and transverse, with each degenerate set given once. Stability away from Γ wasn't calculated.", "The values leave out spin–orbit coupling.", "The remaining notes are on the crystal's structure and ground state.", "In our tests on thirteen oxides of pentavalent V, the gap in r²SCAN was from 13% narrower than the measured one to 30% wider, and more often wider."], "caution": "Some of these results are doubtful; see the notes after them.", "structure": {"origin_choice": 2, "cell": {"a": 6.749, "c": 3.989}, "sites": [["Ta", "2c", 0.25, 0.25, 0.2886], ["V", "2a", 0.25, 0.75, 0], ["O", "2c", 0.25, 0.25, 0.7442], ["O", "8g", 0.0417, 0.719, 0.7636]], "relaxed_in": "r²SCAN", "starting_structure": "a calculated one from the Open Quantum Materials Database"}, "values": {"static_permittivity": 22.7, "electronic_permittivity": 4.97, "ionic_permittivity": 17.7, "refractive_index": 2.23, "principal_refractive_indices": [2.069, 2.306, 2.306], "birefringence": 0.237, "reflectance_below_the_gap": 0.145, "electronic_polarisability_Å3_per_formula_unit": 12.4, "static_permittivity_tensor": [[28.8, 0, 0], [0, 28.8, 0], [0, 0, 10.3]], "electronic_permittivity_tensor": [[5.32, 0, 0], [0, 5.32, 0], [0, 0, 4.28]], "born_charges_e": [{"site": "Ta", "mean": 8.13, "tensor": [[8.56, -0.65, 0], [0.65, 8.56, 0], [0, 0, 7.28]]}, {"site": "V", "mean": 4.86, "tensor": [[5.69, 0.49, 0], [-0.49, 5.69, 0], [0, 0, 3.2]]}, {"site": "O1", "mean": -2.76, "tensor": [[-1.42, 0.08, 0], [-0.08, -1.42, 0], [0, 0, -5.46]]}, {"site": "O2", "mean": -2.56, "tensor": [[-5.53, -0.05, -1.83], [-0.09, -0.89, -0.08], [-0.75, -0.09, -1.25]]}], "infrared_active_frequencies_cm-1": [175, 181, 243, 285, 299, 387, 468, 660, 750, 986], "permittivity_that_each_adds": [7.01, 0.79, 5.17, 0.05, 0.21, 0.95, 0.25, 0.86, 2.33, 0.06], "other_optical_frequencies_cm-1": [72, 88, 125, 133, 189, 243, 266, 307, 370, 372, 399, 412, 424, 661, 742, 763, 961, 992], "highest_polar_longitudinal_frequency_cm-1": 1028}, "ground_state": {"method": "r²SCAN", "program": "dft", "energy_above_hull_meV_per_atom": 26, "magnetic_order": "none"}, "notes_on_the_results": {"notes": ["The k-mesh may be coarse for the vibrations. It wasn't refined further, since a small error in their forces would change the static permittivity by under 4%.", "Of the 17.7 that the ions add to the mean permittivity, 7.01 comes from the vibration at 175 cm⁻¹ (kinetic energy 62% O, 26% Ta and 12% V), 5.17 from that at 243 cm⁻¹ (91% O) and 2.33 from that at 750 cm⁻¹ (62% O and 37% V). The polar vibrations' mean frequency, weighted by what each adds and taken over inverse squares, is 222 cm⁻¹.", "The lowest optical vibration's kinetic energy is 76% Ta and 14% O, and the highest one's 100% O.", "The structure's symmetry forbids piezoelectricity.", "The remaining notes are on the crystal's structure and ground state.", "The crystal lies 26 meV per atom above another structure of this formula, a measured one (COD 1001386) in space group Pnma."]}, "run_times": {"this_property": ["r²SCAN DFPT Γ-point phonons, permittivity and Born charges with their ground state (14 atoms, 80 k-points, further k-points of its own for the field's response): 52 s on 16 vCPUs (AMD EPYC)."]}}